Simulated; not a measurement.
{"series": "Ions by the loss of O from MO(NH2)3, in the gas", "what_changes": "the central atom, M", "about": "These values are gathered from the members' own records, and the series may have further members that aren't given here. A pair of members is compared in the methods that have both. The methods disagree on it if two put it in opposite orders, each by more than any stated margin, and it's otherwise too close to tell if one is within that margin. Signs are counted likewise. A percentage is null where the mean size is within the margin. Agreement between methods doesn't show that they're right.", "quantities": [{"quantity": "the threshold at 0 K of dissociative attachment, with the electron on what is lost, in eV", "methods_and_checks": ["A threshold is the least energy that an electron has to bring for the parts at rest, with no barrier or resonance calculated, and a negative one means that the step gives out energy. Single points in PySCF, in a triple-zeta basis with diffuse functions (quadruple zeta for CCSD(T)), on ωB97X-D3(BJ) structures, with a shared spin–orbit shift and, unless the value is vertical, zero-point energy. A member may never have been made. Each ion has the lowest form that any start reached. Other isomers weren't searched for, and may lie lower. Thresholds of attachment aren't checked against measurements."], "members": [{"member": "e⁻ + VO(NH2)3 → V(NH2)3 + O⁻", "note": "ωB97M-V is 0.90 eV from CCSD(T) for this value, so the main value is unsure. CCSD(T) is unsure, since its triples move it by 1.37 eV for this value.", "ωB97M-V": 4.43, "PBE0-D3(BJ)": 4.62, "r²SCAN-D4": 5.32, "B2GP-PLYP-D3(BJ)": 5.67, "CCSD(T)": 5.33}, {"member": "e⁻ + NbO(NH2)3 → Nb(NH2)3 + O⁻", "note": "NbO(NH2)3 keeps 1 imaginary mode, of up to 79i cm⁻¹, which pushing the atoms that way didn't remove.", "ωB97M-V": 6.35, "PBE0-D3(BJ)": 6.35, "r²SCAN-D4": 6.55, "B2GP-PLYP-D3(BJ)": 6.76, "CCSD(T)": 6.68}, {"member": "e⁻ + TaO(NH2)3 → Ta(NH2)3 + O⁻", "ωB97M-V": 6.82, "PBE0-D3(BJ)": 6.97, "r²SCAN-D4": 7.16, "B2GP-PLYP-D3(BJ)": 7.15, "CCSD(T)": 6.99}], "agreement": {"margin": 0.05, "all methods": {"on_each_member's_sign": {"agree": 3, "disagree": 0}, "on_each_pair's_order": {"agree": 3, "disagree": 0}}, "PBE0-D3(BJ) against ωB97M-V": {"on_each_member's_sign": {"agree": 3, "disagree": 0}, "on_each_pair's_order": {"agree": 3, "disagree": 0}, "mean_difference": 0.113, "mean_absolute_difference_as_percent_of_the_mean_size": 1.9, "mean_absolute_difference_in_changes_between_members_as_percent_of_their_mean_size": 7.9}, "r²SCAN-D4 against ωB97M-V": {"on_each_member's_sign": {"agree": 3, "disagree": 0}, "on_each_pair's_order": {"agree": 3, "disagree": 0}, "mean_difference": 0.477, "mean_absolute_difference_as_percent_of_the_mean_size": 8.1, "mean_absolute_difference_in_changes_between_members_as_percent_of_their_mean_size": 28.9}, "B2GP-PLYP-D3(BJ) against ωB97M-V": {"on_each_member's_sign": {"agree": 3, "disagree": 0}, "on_each_pair's_order": {"agree": 3, "disagree": 0}, "mean_difference": 0.66, "mean_absolute_difference_as_percent_of_the_mean_size": 11.3, "mean_absolute_difference_in_changes_between_members_as_percent_of_their_mean_size": 38.1}, "CCSD(T) against ωB97M-V": {"on_each_member's_sign": {"agree": 3, "disagree": 0}, "on_each_pair's_order": {"agree": 3, "disagree": 0}, "mean_difference": 0.467, "mean_absolute_difference_as_percent_of_the_mean_size": 8.0, "mean_absolute_difference_in_changes_between_members_as_percent_of_their_mean_size": 30.5}}}, {"quantity": "the threshold at 0 K of dissociative ionisation, in eV", "methods_and_checks": ["A threshold is the least energy that an electron has to bring for the parts at rest, with no barrier or resonance calculated, and a negative one means that the step gives out energy. Single points in PySCF, in a triple-zeta basis with diffuse functions (quadruple zeta for CCSD(T)), on ωB97X-D3(BJ) structures, with a shared spin–orbit shift and, unless the value is vertical, zero-point energy. A member may never have been made. Each ion has the lowest form that any start reached. Other isomers weren't searched for, and may lie lower. The check that follows covers only the members that are marked as within it. On 16 measured thresholds of dissociative ionisation (of halomethanes, three hydrides and three carbonyls), ωB97M-V is off by a mean of 0.25 eV (2.1%), which passes the limit of 3% that was set beforehand, as do its trends."], "members": [{"member": "e⁻ + VO(NH2)3 → V(NH2)3⁺ + O + 2 e⁻", "note": "ωB97M-V is 0.58 eV from CCSD(T) for this value, so the main value is unsure. CCSD(T) is unsure, since its triples move it by 0.96 eV for this value.", "ωB97M-V": 12.94, "PBE0-D3(BJ)": 12.89, "r²SCAN-D4": 13.42, "B2GP-PLYP-D3(BJ)": 13.74, "CCSD(T)": 13.51}, {"member": "e⁻ + NbO(NH2)3 → Nb(NH2)3⁺ + O + 2 e⁻", "note": "NbO(NH2)3 keeps 1 imaginary mode, of up to 79i cm⁻¹, which pushing the atoms that way didn't remove.", "ωB97M-V": 13.6, "PBE0-D3(BJ)": 13.45, "r²SCAN-D4": 13.67, "B2GP-PLYP-D3(BJ)": 13.82, "CCSD(T)": 13.82}, {"member": "e⁻ + TaO(NH2)3 → Ta(NH2)3⁺ + O + 2 e⁻", "ωB97M-V": 13.93, "PBE0-D3(BJ)": 13.77, "r²SCAN-D4": 13.98, "B2GP-PLYP-D3(BJ)": 14.1, "CCSD(T)": 14.07}], "agreement": {"margin": 0.05, "all methods": {"on_each_member's_sign": {"agree": 3, "disagree": 0}, "on_each_pair's_order": {"agree": 3, "disagree": 0}}, "PBE0-D3(BJ) against ωB97M-V": {"on_each_member's_sign": {"agree": 3, "disagree": 0}, "on_each_pair's_order": {"agree": 3, "disagree": 0}, "mean_difference": -0.12, "mean_absolute_difference_as_percent_of_the_mean_size": 0.9, "mean_absolute_difference_in_changes_between_members_as_percent_of_their_mean_size": 11.1}, "r²SCAN-D4 against ωB97M-V": {"on_each_member's_sign": {"agree": 3, "disagree": 0}, "on_each_pair's_order": {"agree": 3, "disagree": 0}, "mean_difference": 0.2, "mean_absolute_difference_as_percent_of_the_mean_size": 1.5, "mean_absolute_difference_in_changes_between_members_as_percent_of_their_mean_size": 43.4}, "B2GP-PLYP-D3(BJ) against ωB97M-V": {"on_each_member's_sign": {"agree": 3, "disagree": 0}, "on_each_pair's_order": {"agree": 3, "disagree": 0}, "mean_difference": 0.397, "mean_absolute_difference_as_percent_of_the_mean_size": 2.9, "mean_absolute_difference_in_changes_between_members_as_percent_of_their_mean_size": 63.6}, "CCSD(T) against ωB97M-V": {"on_each_member's_sign": {"agree": 3, "disagree": 0}, "on_each_pair's_order": {"agree": 3, "disagree": 0}, "mean_difference": 0.31, "mean_absolute_difference_as_percent_of_the_mean_size": 2.3, "mean_absolute_difference_in_changes_between_members_as_percent_of_their_mean_size": 43.4}}}, {"quantity": "the threshold at 0 K of dissociative attachment, with the electron on what remains, in eV", "methods_and_checks": ["A threshold is the least energy that an electron has to bring for the parts at rest, with no barrier or resonance calculated, and a negative one means that the step gives out energy. Single points in PySCF, in a triple-zeta basis with diffuse functions (quadruple zeta for CCSD(T)), on ωB97X-D3(BJ) structures, with a shared spin–orbit shift and, unless the value is vertical, zero-point energy. A member may never have been made. Each ion has the lowest form that any start reached. Other isomers weren't searched for, and may lie lower. Thresholds of attachment aren't checked against measurements."], "members": [{"member": "e⁻ + VO(NH2)3 → V(NH2)3⁻ + O", "note": "ωB97M-V is 0.86 eV from CCSD(T) for this value, so the main value is unsure. CCSD(T) is unsure, since its triples move it by 1.72 eV for this value.", "ωB97M-V": 5.39, "PBE0-D3(BJ)": 5.55, "r²SCAN-D4": 6.5, "B2GP-PLYP-D3(BJ)": 6.57, "CCSD(T)": 6.25}, {"member": "e⁻ + NbO(NH2)3 → Nb(NH2)3⁻ + O", "note": "CCSD(T) is unsure, since its triples move it by 0.65 eV for this value. NbO(NH2)3 keeps 1 imaginary mode, of up to 79i cm⁻¹, which pushing the atoms that way didn't remove. Its own record has more doubts.", "ωB97M-V": 7.68, "PBE0-D3(BJ)": 7.55, "r²SCAN-D4": 7.91, "B2GP-PLYP-D3(BJ)": 8.0, "CCSD(T)": 7.85}, {"member": "e⁻ + TaO(NH2)3 → Ta(NH2)3⁻ + O", "note": "In the reference determinant of CCSD(T), Ta(NH2)3⁻ is a mixture of spins (⟨S²⟩ is 1.12, against 0.75 for a pure doublet), which makes CCSD(T) and B2GP-PLYP-D3(BJ) less sure.", "ωB97M-V": 8.4, "PBE0-D3(BJ)": 8.3, "r²SCAN-D4": 8.6, "B2GP-PLYP-D3(BJ)": 8.72, "CCSD(T)": 8.33}], "agreement": {"margin": 0.05, "all methods": {"on_each_member's_sign": {"agree": 3, "disagree": 0}, "on_each_pair's_order": {"agree": 3, "disagree": 0}}, "PBE0-D3(BJ) against ωB97M-V": {"on_each_member's_sign": {"agree": 3, "disagree": 0}, "on_each_pair's_order": {"agree": 3, "disagree": 0}, "mean_difference": -0.0233, "mean_absolute_difference_as_percent_of_the_mean_size": 1.8, "mean_absolute_difference_in_changes_between_members_as_percent_of_their_mean_size": 9.6}, "r²SCAN-D4 against ωB97M-V": {"on_each_member's_sign": {"agree": 3, "disagree": 0}, "on_each_pair's_order": {"agree": 3, "disagree": 0}, "mean_difference": 0.513, "mean_absolute_difference_as_percent_of_the_mean_size": 7.2, "mean_absolute_difference_in_changes_between_members_as_percent_of_their_mean_size": 30.2}, "B2GP-PLYP-D3(BJ) against ωB97M-V": {"on_each_member's_sign": {"agree": 3, "disagree": 0}, "on_each_pair's_order": {"agree": 3, "disagree": 0}, "mean_difference": 0.607, "mean_absolute_difference_as_percent_of_the_mean_size": 8.5, "mean_absolute_difference_in_changes_between_members_as_percent_of_their_mean_size": 28.6}, "CCSD(T) against ωB97M-V": {"on_each_member's_sign": {"agree": 3, "disagree": 0}, "on_each_pair's_order": {"agree": 3, "disagree": 0}, "mean_difference": 0.32, "mean_absolute_difference_as_percent_of_the_mean_size": 5.1, "mean_absolute_difference_in_changes_between_members_as_percent_of_their_mean_size": 30.9}}}]}